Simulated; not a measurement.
{"formula": "NiRuZnGe", "space_group": "F-43m", "property": "Mössbauer parameters", "of": {"nucleus": "99Ru"}, "method": {"name": "r²SCAN", "program": "dft", "known_error": "In our tests its isomer shifts missed 11 measured ones by 0.06 mm/s on average, of a range of 1.9."}, "notes": ["The parameters are for atoms at rest. Velocities are for the γ ray of 89.4 keV.", "The isomer shift is against Ru metal, from the density at the nucleus by a straight line that is fitted to the measured shifts of 11 sites. Four of those are complex ions, which we calculated in salts of our own choice."], "structure": {"cell": {"a": 5.871}, "sites": [["Ni", "4a", 0, 0, 0], ["Ru", "4b", 0.5, 0.5, 0.5], ["Zn", "4c", 0.25, 0.25, 0.25], ["Ge", "4d", 0.75, 0.75, 0.75]], "relaxed_in": "r²SCAN", "starting_structure": "a calculated one from the Open Quantum Materials Database"}, "values": {"sites": {"Ru": {"isomer_shift_mm_per_s": -0.56, "quadrupole_coupling_mm_per_s": 0}}}, "ground_state": {"method": "r²SCAN", "program": "dft", "energy_above_hull_meV_per_atom": 89, "magnetic_order": "none"}, "notes_on_the_results": {"notes": ["By Löwdin's projections, Ru's d orbitals hold 7.82 electrons. These counts move charge from anions to cations, so they compare only between sites with like neighbours, and to about 0.03 electron."]}, "run_times": {"this_property": ["r²SCAN single point with electric field gradients, 2 runs (4 atoms): 31 s (20×20×20 k-mesh) and 68 s (27×27×27 k-mesh) on 4 vCPUs (Intel Xeon).", "r²SCAN single point (4 atoms, 16×16×16 k-mesh): 23 s on 4 vCPUs (Intel Xeon).", "Together these used 8.1 vCPU-minutes."]}}